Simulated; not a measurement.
{"material": "amorphous SiO₂/largely crystalline HfO₂ with an oxide layer of 50% Rb and 50% Ta", "family": "dipole layers between amorphous silica and largely crystalline hafnia", "design": {"dopant": "Rb", "codopant": "Ta", "share": 50}, "added_cations_1e14_per_cm2": {"Rb": 3.63, "Ta": 3.63}, "method": "Learned potentials made this structure. NEP89 quenched the two films, and PET-MAD relaxed them, and then, with every mass set to 25 u, melted the middle of the stack at 5000 K, held it at 3200 K for 4.5 ps, cooled it to 1400 K in 9 ps and then to 100 K, and relaxed it. r²SCAN at 500 eV (PAW, Γ point, dipole correction) then relaxed it for up to 12 steps, towards 0.12 eV/Å. Atoms tagged 0 stayed where the potentials put them, and those tagged 2 moved as one body. The undoped stacks' and crystalline oxides' values were calculated beforehand in the DFT code, with the same PAW files. A threshold shift is the vacuum step of a blank, which is the same stack with a layer of HfO₂, less this stack's.", "check_against_measurements": "This method missed its check: for six elements, differences between mean shifts were 0.32 V off, where 0.25 was allowed and predicting no change gives 0.44. That supports a large change's direction, and not its size. The other quantities are unchecked. No measured shift was compared for Rb.", "limits": "There is no silicon channel, gate metal or fixed charge, and the layer was put at the interface by hand. The potentials have no explicit long-range electrostatics. PET-MAD's energies favour large dipoles more than r²SCAN's do, so it probably exaggerates differences between layers. The slab's free faces can set its gap. The melt's height is fixed by an assumed volume for each oxide, which the added thickness mostly repeats.", "note": "This is one small glass. Its step scatters from glass to glass by 0.6 to 1.2 V, depending on the layer, so only the mean of many is a prediction. A state's shares are as the DFT code divides it among the atoms, and another division would give other shares.", "zero_of_the_shifts": "The blank only adds HfO₂ to HfO₂, which should shift nothing, yet its vacuum step lies 0.26 ± 0.05 V from that of the stack with no layer, for an unknown cause. So the zero of these shifts is unsure by about that much, and those from the blank were mostly more negative than the measured ones.", "threshold_shift_of_all_cells_V": {"mean": -1.18, "standard_error": 0.084, "cells": 128, "mean_from_the_stack_with_no_layer": -0.916}, "r2SCAN": {"vacuum_step_hafnia_less_silica_eV": 0.109, "slab_gap_eV": 3.778, "highest_filled_state_shares": {"O": 0.95, "Si": 0.0, "Hf": 0.05, "Ta": 0.0, "Rb": 0.0}, "lowest_empty_state_shares": {"O": 0.35, "Si": 0.03, "Hf": 0.04, "Ta": 0.58, "Rb": 0.01}, "threshold_shift_V": -1.385, "largest_force_left_eV_per_angstrom": 0.071, "dopants": {"Rb": {"effective_coordination_number": 5.89, "oxygen_bond_angstrom": 2.93, "share_of_its_oxygens_on_Si": 0.56, "share_of_its_oxygens_on_Hf": 0.48}, "Ta": {"effective_coordination_number": 4.64, "oxygen_bond_angstrom": 1.918, "share_of_its_oxygens_on_Si": 0.35, "share_of_its_oxygens_on_Hf": 0.47}}, "Si_O_Si_bridges": 44, "oxygens_on_one_Si": 8, "O_O_bonds": 0}, "structure_from_the_learned_potentials": {"cell_angstrom": [10.5, 10.5, 30.0], "elements": "O O O O O O Si O Si Si Si O O O O O Si Si Si O O O O O O Si Si Si O O O Si O O O O Si O O O O Si O O O O Si Si O O Si Si O O Si O O O O O Si Si Si Si O O O Si O O O Si O O Hf O O Hf Hf Hf O O O Hf O O O O Hf O O O Hf O O Hf O O O O Hf O Hf O O Hf O O O O O O Hf Hf Hf O Hf Hf O O O Hf Hf O Hf O O O Hf O Hf O O O O O O O O Hf Hf O O Hf Ta O Ta O O O O O Rb O O Rb O Ta O Ta O O Rb Rb", "tags": "01000110010010111010110110011101111010000110111101110000110000011010101022221112112112212212212122211122122221112211111112221112121121212122221111111111111111111111", "positions_angstrom": [[2.609, 7.785, 8.453], [6.793, 5.589, 17.347], [5.663, 5.964, 8.67], [4.306, 8.141, 6.504], [8.296, 1.01, 6.341], [7.427, 7.84, 12.736], [8.801, 0.056, 11.619], [8.242, 5.737, 7.665], [5.286, 4.387, 8.603], [8.841, 3.098, 11.408], [10.488, 8.053, 6.618], [6.395, 3.799, 7.594], [3.543, 1.006, 12.57], [2.153, 3.563, 5.884], [5.545, 3.82, 10.061], [1.47, 9.804, 9.302], [1.142, 4.094, 12.134], [8.825, 5.439, 6.178], [1.292, 8.206, 9.279], [3.838, 4.085, 7.941], [4.157, 1.524, 9.834], [1.081, 5.637, 12.536], [0.274, 1.742, 6.174], [7.575, 4.027, 11.744], [8.794, 8.327, 15.112], [6.728, 1.001, 6.671], [0.624, 3.317, 6.419], [5.626, 10.44, 15.574], [5.333, 5.443, 12.222], [10.302, 0.166, 11.044], [6.477, 1.127, 8.299], [5.364, 0.518, 9.329], [10.151, 3.362, 12.387], [5.764, 0.261, 10.933], [5.24, 2.71, 12.253], [6.797, 8.0, 7.688], [0.529, 3.292, 9.494], [1.538, 8.068, 6.1], [9.853, 0.628, 8.369], [2.889, 5.972, 6.429], [6.051, 10.086, 6.247], [0.501, 7.074, 12.134], [1.226, 1.851, 9.669], [4.785, 4.361, 5.524], [6.427, 9.47, 14.482], [1.348, 4.219, 10.513], [4.598, 1.381, 11.449], [0.43, 0.476, 9.586], [9.567, 6.902, 5.88], [9.444, 3.271, 9.911], [7.857, 8.906, 13.942], [8.139, 7.766, 11.252], [9.976, 4.324, 5.849], [4.895, 9.647, 8.569], [7.15, 6.618, 8.482], [6.222, 2.207, 5.687], [8.173, 9.328, 10.755], [1.369, 7.656, 10.816], [7.487, 4.775, 5.415], [0.604, 3.731, 7.973], [3.409, 4.463, 6.407], [5.507, 8.925, 7.25], [6.265, 3.812, 5.974], [5.918, 4.139, 11.627], [0.432, 7.778, 13.565], [0.049, 7.833, 8.27], [8.254, 1.58, 11.604], [2.859, 7.511, 6.869], [9.537, 7.018, 11.452], [9.984, 9.557, 6.269], [8.694, 10.1, 13.177], [9.77, 0.587, 6.762], [8.784, 3.633, 22.571], [1.791, 8.884, 22.578], [7.034, 10.298, 23.056], [3.534, 1.238, 24.585], [7.101, 4.859, 20.91], [5.524, 3.88, 16.933], [8.605, 4.506, 16.952], [5.286, 2.385, 24.159], [2.12, 9.625, 18.523], [3.589, 4.658, 17.151], [3.54, 8.929, 24.536], [1.671, 3.42, 20.515], [2.07, 7.044, 19.829], [1.787, 6.162, 22.768], [7.037, 6.489, 24.58], [10.242, 7.899, 20.107], [7.036, 5.048, 23.054], [1.787, 3.634, 22.573], [7.405, 7.867, 19.921], [5.289, 3.631, 22.572], [3.535, 10.297, 23.059], [7.013, 10.126, 21.038], [8.786, 8.882, 22.574], [6.806, 6.085, 19.354], [0.037, 6.489, 24.582], [5.284, 0.911, 22.77], [7.036, 1.239, 24.58], [8.298, 2.839, 18.313], [0.196, 6.204, 19.281], [3.33, 7.166, 17.408], [8.785, 2.386, 24.156], [3.537, 3.68, 24.53], [3.45, 4.793, 20.865], [1.788, 7.633, 24.16], [1.786, 0.912, 22.77], [0.035, 1.24, 24.583], [3.538, 6.487, 24.581], [0.128, 4.956, 20.926], [6.904, 2.252, 20.376], [3.294, 2.266, 20.287], [0.036, 10.299, 23.058], [3.536, 5.048, 23.054], [8.795, 9.312, 20.396], [8.587, 10.441, 18.824], [5.06, 3.152, 20.397], [3.507, 5.824, 19.007], [8.83, 5.246, 18.993], [0.006, 3.669, 16.762], [5.514, 10.146, 18.854], [5.287, 7.634, 24.156], [1.786, 2.385, 24.158], [0.035, 8.93, 24.534], [5.42, 8.997, 20.383], [3.537, 9.688, 20.926], [5.246, 4.659, 19.049], [8.786, 0.909, 22.768], [1.694, 8.963, 20.443], [5.284, 8.883, 22.571], [6.913, 1.022, 18.512], [10.459, 2.484, 20.209], [5.287, 6.16, 22.766], [10.428, 6.838, 17.349], [7.034, 8.931, 24.53], [4.978, 7.131, 19.643], [7.036, 3.682, 24.532], [7.254, 3.5, 15.962], [0.033, 3.681, 24.529], [0.036, 5.049, 23.055], [8.787, 7.634, 24.159], [8.787, 6.161, 22.768], [0.145, 10.194, 20.949], [8.663, 3.423, 20.248], [10.37, 7.132, 15.436], [4.774, 1.137, 14.88], [2.817, 8.837, 16.984], [4.704, 3.8, 14.9], [2.337, 3.39, 12.927], [1.449, 5.696, 15.415], [2.339, 2.702, 15.502], [1.358, 8.646, 15.9], [4.415, 7.625, 10.926], [4.408, 9.5, 16.157], [7.466, 6.96, 10.036], [8.937, 1.849, 14.739], [1.637, 4.629, 18.672], [3.693, 2.507, 14.077], [6.765, 0.523, 16.528], [1.777, 4.259, 16.482], [9.217, 5.684, 15.318], [5.346, 2.376, 18.166], [5.459, 6.552, 14.671], [0.261, 1.07, 17.876]]}, "structure_after_r2SCAN": {"cell_angstrom": [10.5, 10.5, 30.0], "elements": "O O O O O O Si O Si Si Si O O O O O Si Si Si O O O O O O Si Si Si O O O Si O O O O Si O O O O Si O O O O Si Si O O Si Si O O Si O O O O O Si Si Si Si O O O Si O O O Si O O Hf O O Hf Hf Hf O O O Hf O O O O Hf O O O Hf O O Hf O O O O Hf O Hf O O Hf O O O O O O Hf Hf Hf O Hf Hf O O O Hf Hf O Hf O O O Hf O Hf O O O O O O O O Hf Hf O O Hf Ta O Ta O O O O O Rb O O Rb O Ta O Ta O O Rb Rb", "tags": "01000110010010111010110110011101111010000110111101110000110000011010101022221112112112212212212122211122122221112211111112221112121121212122221111111111111111111111", "positions_angstrom": [[2.609, 7.785, 8.453], [6.742, 5.627, 17.095], [5.663, 5.964, 8.67], [4.306, 8.141, 6.504], [8.296, 1.01, 6.341], [7.487, 7.811, 12.684], [8.838, 0.048, 11.582], [8.242, 5.737, 7.665], [5.286, 4.387, 8.603], [8.833, 3.118, 11.394], [10.488, 8.053, 6.618], [6.395, 3.799, 7.594], [3.463, 1.022, 12.47], [2.153, 3.563, 5.884], [5.572, 3.791, 10.036], [1.498, 9.849, 9.205], [1.125, 4.169, 12.083], [8.825, 5.439, 6.178], [1.299, 8.253, 9.25], [3.838, 4.085, 7.941], [4.136, 1.523, 9.773], [1.115, 5.714, 12.481], [0.274, 1.742, 6.174], [7.551, 4.009, 11.748], [8.74, 8.353, 15.084], [6.728, 1.001, 6.671], [0.624, 3.317, 6.419], [5.611, 10.461, 15.403], [5.315, 5.465, 12.144], [10.347, 0.124, 11.02], [6.477, 1.127, 8.299], [5.358, 0.522, 9.316], [10.144, 3.435, 12.35], [5.751, 0.29, 10.915], [5.194, 2.721, 12.201], [6.797, 8.0, 7.688], [0.498, 3.319, 9.493], [1.538, 8.068, 6.1], [9.853, 0.628, 8.369], [2.889, 5.972, 6.429], [6.051, 10.086, 6.247], [0.494, 7.123, 12.048], [1.207, 1.887, 9.695], [4.785, 4.361, 5.524], [6.398, 9.494, 14.301], [1.305, 4.299, 10.46], [4.558, 1.398, 11.396], [0.45, 0.495, 9.57], [9.567, 6.902, 5.88], [9.411, 3.297, 9.886], [7.852, 8.909, 13.876], [8.174, 7.765, 11.202], [9.976, 4.324, 5.849], [4.895, 9.647, 8.569], [7.15, 6.618, 8.482], [6.222, 2.207, 5.687], [8.196, 9.331, 10.706], [1.388, 7.748, 10.787], [7.487, 4.775, 5.415], [0.604, 3.731, 7.973], [3.409, 4.463, 6.407], [5.507, 8.925, 7.25], [6.265, 3.812, 5.974], [5.906, 4.139, 11.606], [0.341, 7.872, 13.434], [0.049, 7.833, 8.27], [8.311, 1.576, 11.571], [2.859, 7.511, 6.869], [9.568, 6.99, 11.296], [9.984, 9.557, 6.269], [8.725, 10.083, 13.126], [9.77, 0.587, 6.762], [8.699, 3.653, 22.321], [1.706, 8.904, 22.328], [6.949, 10.317, 22.807], [3.449, 1.258, 24.336], [7.023, 4.9, 20.667], [5.493, 3.895, 16.731], [8.541, 4.525, 16.719], [5.201, 2.404, 23.909], [2.055, 9.663, 18.31], [3.548, 4.69, 16.951], [3.455, 8.949, 24.287], [1.614, 3.433, 20.276], [2.003, 7.063, 19.604], [1.702, 6.182, 22.519], [6.952, 6.508, 24.331], [10.164, 7.927, 19.878], [6.951, 5.067, 22.805], [1.702, 3.654, 22.324], [7.326, 7.907, 19.678], [5.204, 3.651, 22.322], [3.45, 10.316, 22.81], [6.921, 10.185, 20.758], [8.701, 8.902, 22.325], [6.76, 6.122, 19.107], [-0.048, 6.508, 24.333], [5.2, 0.93, 22.521], [6.951, 1.259, 24.331], [8.222, 2.872, 18.09], [0.132, 6.235, 19.094], [3.276, 7.216, 17.192], [8.7, 2.405, 23.906], [3.452, 3.699, 24.281], [3.382, 4.818, 20.616], [1.703, 7.653, 23.911], [1.702, 0.931, 22.52], [-0.05, 1.259, 24.334], [3.453, 6.506, 24.332], [0.034, 4.963, 20.687], [6.843, 2.298, 20.162], [3.237, 2.31, 20.023], [-0.049, 10.318, 22.809], [3.452, 5.067, 22.805], [8.718, 9.34, 20.16], [8.525, 10.451, 18.576], [5.003, 3.205, 20.167], [3.464, 5.865, 18.78], [8.77, 5.275, 18.75], [-0.053, 3.68, 16.527], [5.391, 10.138, 18.591], [5.202, 7.654, 23.907], [1.701, 2.404, 23.909], [-0.05, 8.95, 24.284], [5.335, 9.015, 20.143], [3.459, 9.714, 20.688], [5.209, 4.693, 18.807], [8.701, 0.928, 22.519], [1.618, 8.988, 20.211], [5.2, 8.902, 22.322], [6.825, 1.011, 18.368], [10.4, 2.516, 19.957], [5.202, 6.179, 22.516], [10.373, 6.883, 17.171], [6.949, 8.95, 24.281], [4.922, 7.149, 19.408], [6.951, 3.701, 24.283], [7.207, 3.52, 15.726], [-0.052, 3.701, 24.28], [-0.049, 5.069, 22.806], [8.702, 7.654, 23.91], [8.702, 6.181, 22.519], [0.069, 10.222, 20.697], [8.606, 3.47, 20.015], [10.329, 7.15, 15.295], [4.793, 1.187, 14.725], [2.784, 8.896, 16.784], [4.656, 3.857, 14.729], [2.324, 3.434, 12.818], [1.414, 5.729, 15.259], [2.316, 2.685, 15.39], [1.327, 8.686, 15.708], [4.445, 7.704, 10.98], [4.378, 9.521, 15.925], [7.442, 6.963, 10.024], [8.966, 1.779, 14.72], [1.569, 4.656, 18.43], [3.652, 2.528, 13.978], [6.752, 0.526, 16.36], [1.723, 4.286, 16.326], [9.205, 5.698, 15.086], [5.3, 2.392, 17.959], [5.276, 6.638, 14.603], [0.199, 1.071, 17.666]]}, "run_times": ["melt and quench of 2 cells with the learned potential PET-MAD, 64 runs (164 atoms): 2,657 to 6,683 s each on 4 vCPUs (AMD EPYC, Intel Xeon).", "r²SCAN relaxation, 128 runs (164 atoms): 102 to 1,099 s each on 16 vCPUs (AMD EPYC, Intel Xeon).", "HSE06 single point, 4 runs (164 atoms): 450 to 1,037 s each on 16 vCPUs (AMD EPYC, Intel Xeon)."]}